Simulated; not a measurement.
{"formula": "Fr3WF7", "space_group": "P4/mbm", "property": "electric field gradients and quadrupole couplings", "method": {"name": "r²SCAN+U (U = 3 eV on W)", "program": "dft", "known_error": "In our tests on 74 crystals, none a known magnet or with a U, 83 quadrupole couplings lay typically 10% from the measured ones, but small ones can be far off, and in four salts with nearly degenerate d orbitals Fe's Mössbauer splittings were mostly 1.6 to 3 times too large."}, "notes": ["The gradients are for atoms at rest. Vzz is the tensor's principal value of largest size. A site's number counts its element's sites in the structure's order.", "Spin–orbit coupling is left out, which can move the gradients at and beside W. In our tests it moved some heavy elements' by next to nothing, and Bi's in Bi₂Se₃ by over half.", "We haven't compared a gradient at Fr1, Fr2 and W with measurement, so the known error doesn't cover it.", "The gradients are those of the magnetic state, whose order, uneven filling of the orbitals or slight distortion can give a site a gradient or an asymmetry that the structure's symmetry forbids. Where it makes a site's atoms differ, the largest is given.", "The remaining notes are on the crystal's structure and ground state.", "Nearly all the compounds of Fr from which the hull is built are copies of like elements' compounds, so a missing competing phase is likelier than usual.", "The gap in r²SCAN+U may be too narrow, but a U on Mo or W can also open a gap in a crystal that is really a metal.", "The magnetic orders were compared without spin–orbit coupling, which is strong on W, and can change which is lowest.", "r²SCAN+U can choose the wrong magnetic order, or give one to a crystal that really has none."], "caution": "Some of these results are doubtful; see the notes after them.", "structure": {"cell": {"a": 8.571, "c": 6.691}, "sites": [["Fr", "2a", 0, 0, 0], ["Fr", "4h", 0.1922, 0.6922, 0.5], ["W", "2d", 0, 0.5, 0], ["F", "2b", 0, 0, 0.5], ["F", "4g", 0.1616, 0.6616, 0], ["F", "8k", 0.3912, 0.8912, 0.2226]], "relaxed_in": "r²SCAN+U (U = 3 eV on W)", "starting_structure": "a guess, made by putting other elements into another crystal's structure, with its cell estimated from like compounds, by learned potentials and a fit to DFT's volumes"}, "values": {"sites": {"Fr1": {"Vzz_1e21_V_per_m2": -0.49, "asymmetry": 0.0}, "Fr2": {"Vzz_1e21_V_per_m2": 7.22, "asymmetry": 0.88}, "W": {"Vzz_1e21_V_per_m2": -29.8, "asymmetry": 0.05}, "F1": {"Vzz_1e21_V_per_m2": 0.98, "asymmetry": 0.0, "Vzz_axis": "along c (towards a neighbouring Fr)"}, "F2": {"Vzz_1e21_V_per_m2": 6.74, "asymmetry": 0.76, "Vzz_axis": "at right angles to c (towards a neighbouring W)"}, "F3": {"Vzz_1e21_V_per_m2": 8.12, "asymmetry": 0.47, "Vzz_axis": "towards a neighbouring W"}}}, "ground_state": {"method": "r²SCAN+U", "program": "dft", "energy_above_hull_meV_per_atom": 0, "magnetic_order": "ferromagnetic", "kind_of_order_is_decided_in_this_method": false}, "notes_on_the_results": {"notes": ["By Löwdin's projections, F1's p orbital along the axis of Vzz holds 1.95 electrons, and the two across it 1.95 each on average; F2's p orbital along the axis of Vzz holds 1.81 electrons, and the two across it 1.92 each on average; F3's p orbital along the axis of Vzz holds 1.81 electrons, and the two across it 1.93 each on average. These counts move charge from anions to cations, so they compare only between sites with like neighbours, and to about 0.03 electron. In our tests an imbalance of under 0.2 electron followed the gradient poorly.", "Where the asymmetry is near 1, Vzz's sign and axis say little.", "The remaining notes are on the crystal's structure and ground state.", "The magnetic order is undecided, since the lowest states are too close to rank with confidence.", "The electrons with a U may settle in several states, and this is the lowest that a search found in this cell."]}, "run_times": {"this_property": ["r²SCAN+U single point with electric field gradients (22 atoms, 72 k-points, spin-polarised): 15 s on 16 vCPUs (AMD EPYC).", "r²SCAN+U single point (22 atoms, 72 k-points, spin-polarised): 46 s on 16 vCPUs (Intel Xeon).", "Together these used 16 vCPU-minutes."]}}